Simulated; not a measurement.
{"formula": "Zn(HSO4)2", "space_group": "P2_1/c", "property": "large polarons", "method": {"name": "r²SCAN, by Fröhlich's model and Feynman's solution of it, from the band masses, the Born charges and the vibrations at Γ", "program": "dft", "known_error": "In our tests on six simple semiconductors and halides, the electrons' coupling lay within 20% of the value that follows from measurements in five (listed by Devreese, arXiv:cond-mat/0004497) and was half of it in CuCl (whose measured phonon we took from memory), and holes, edges of d or f bands and compounds of Pb, Bi or Po weren't tested."}, "notes": ["Masses are in electron masses, at the polar phonons' energy from each band edge, and α is the Fröhlich coupling. The model leaves out short-range forces, which can trap a carrier whatever its α.", "Here k is in the reciprocal vectors of the cell that is given.", "The remaining notes are on the crystal's structure and ground state.", "The gap in r²SCAN is typically 20 to 30% too narrow, by our tests."], "structure": {"cell": {"a": 4.888, "b": 8.324, "c": 8.061, "beta": 117.83}, "sites": [["Zn", "2a", 0, 0, 0], ["H", "4e", 0.4257, 0.018, 0.6481], ["S", "4e", 0.3296, 0.6785, 0.2778], ["O", "4e", 0.0664, 0.6278, 0.3027], ["O", "4e", 0.3029, 0.6522, 0.7208], ["O", "4e", 0.3175, 0.5869, 0.1063], ["O", "4e", 0.3737, 0.1469, 0.0585]], "relaxed_in": "r²SCAN", "starting_structure": "a calculated one from the Materials Project"}, "values": {"electron_frohlich_coupling": 2.88, "electron_polaron_binding_meV": 172, "electron_polaron_mass_m_e": 1.0, "hole_frohlich_coupling": 6.54, "hole_polaron_binding_meV": null, "hole_polaron_mass_m_e": null, "mean_longitudinal_polar_phonon_meV": 58}, "ground_state": {"method": "r²SCAN", "program": "dft", "energy_above_hull_meV_per_atom": 0, "magnetic_order": "none"}, "notes_on_the_results": {"notes": ["ε∞ is 2.50 and ε₀ is 5.86, and 1/ε∞ − 1/ε₀, as a mean over directions, is 0.228. The longitudinal polar modes that screen most lie between 19 and 166 meV. One mean stands for them only roughly.", "Electrons, at Γ: the conductivity mass is 0.55, and α uses ⟨√m⟩² = 0.55. Summed over the polar modes, α is 2.88, and with a mean phonon of 58 meV the length √(ħ/2mω) is 10.9 Å. The polaron is bound by 172 meV, and its mass is 1.0.", "Holes, at Γ: the conductivity mass is 2.7, and α uses ⟨√m⟩² = 2.9. Summed over the polar modes, α is 6.54, and with a mean phonon of 57 meV the length √(ħ/2mω) is 4.8 Å. The polaron is bound by 426 meV, and its mass is 41. The polaron's binding and mass count as no value, since so strongly coupled a carrier may well trap itself and hop, which a large polaron's model doesn't describe. Another valley at the zone-boundary point k = (0.5, 0, 0), 0.13 eV further from the gap, is left out."]}, "run_times": {"this_property": ["r²SCAN DFPT Γ-point phonons, permittivity and Born charges with their ground state (26 atoms, 36 k-points, further k-points of its own for the field's response): 44 s on 16 vCPUs (AMD EPYC).", "r²SCAN single point with band energies (26 atoms, 36 k-points, bands at 105 k-points): 12 s on 16 vCPUs (AMD EPYC).", "r²SCAN single point with band energies, 3 runs (26 atoms, 36 k-points, bands at 15 k-points): 15 to 19 s each on 4 vCPUs (AMD EPYC), summing to 51 s.", "Together these used 18 vCPU-minutes."]}}